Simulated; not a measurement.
{"formula": "BaSrAg2S2F2", "space_group": "P4mm", "property": "elastic stiffness", "method": {"name": "r²SCAN, from the stresses under strains of about 1% with the atoms relaxed, at 0 K", "program": "dft", "known_error": "In our tests of r²SCAN on semiconductors and insulators without moments, the bulk modulus was typically 6% from the measured one (167 crystals), and the shear modulus 4%, mostly too high (57)."}, "notes": ["The constants are the independent ones, in Voigt's notation, with x along a and y in the plane of a and b.", "The first three moduli are a polycrystal's, as Hill's means of Reuss's and Voigt's bounds, and they give the sound speeds and the Debye temperature. The hydrostatic bulk modulus is a single crystal's, in the limit of zero pressure. The minimum conductivity is Cahill's estimate of what vibrations alone would carry in the same solid fully disordered, at high temperature, and isn't the crystal's.", "An elastically stable crystal can still have unstable vibrations.", "The remaining notes are on the crystal's structure and ground state.", "r²SCAN puts Cu's and Ag's filled d levels too high, so such a compound's gap is typically 0.6 to 1.1 eV too narrow, and can close."], "structure": {"cell": {"a": 4.155, "c": 9.253}, "sites": [["Ag", "2c", 0.5, 0, 0], ["Ba", "1a", 0, 0, 0.3447], ["Sr", "1b", 0.5, 0.5, 0.666], ["S", "1a", 0, 0, 0.8176], ["S", "1b", 0.5, 0.5, 0.1862], ["F", "2c", 0.5, 0, 0.5192]], "relaxed_in": "r²SCAN", "starting_structure": "a calculated one from the Open Quantum Materials Database"}, "values": {"bulk_modulus_GPa": 61.0, "shear_modulus_GPa": 28.4, "young_modulus_GPa": 73.8, "poisson_ratio": 0.3, "elastically_stable": true, "elastic_constants_GPa": {"C11": 112, "C12": 33.8, "C13": 46.0, "C33": 77.8, "C44": 31.7, "C66": 24.6}, "density_g_per_cm3": 5.64, "hydrostatic_bulk_modulus_GPa": 60.6, "bulk_modulus_bounds_GPa": [60.6, 61.4], "shear_modulus_bounds_GPa": [27.6, 29.3], "universal_anisotropy_index": 0.33, "bulk_over_shear_modulus": 2.15, "young_moduli_along_x_y_z_GPa": [84.0, 84.0, 48.7], "linear_compressibilities_along_x_y_z_per_TPa": [4.49, 4.49, 7.55], "longitudinal_sound_speed_km_per_s": 4.19, "transverse_sound_speed_km_per_s": 2.24, "mean_sound_speed_km_per_s": 2.51, "debye_temperature_K": 275, "minimum_lattice_thermal_conductivity_W_per_m_K": 0.66}, "ground_state": {"method": "r²SCAN", "program": "dft", "energy_above_hull_meV_per_atom": 6, "magnetic_order": "none"}, "run_times": {"this_property": ["r²SCAN relaxation in a fixed cell for the elastic constants, 2 runs (8 atoms, 128 k-points, 4 steps): 12 to 14 s each on 16 vCPUs (AMD EPYC).", "r²SCAN relaxation in a fixed cell for the elastic constants, 3 runs (8 atoms, 128 k-points, 3 steps): 17 to 30 s each on 4 vCPUs (AMD EPYC), summing to 75 s.", "Together these used 12 vCPU-minutes."]}}